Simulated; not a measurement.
{"material": "amorphous Si₆₅Al₂₁Zr₁₄ oxynitride with 51% N", "nominal_atomic_percent": {"Al": 8.37, "N": 30.68, "O": 29.48, "Si": 25.9, "Zr": 5.58}, "how_its_cells_were_made": "The learned potential PET-MAD-S 1.6 cooled 6 melts of about 98 atoms (starting temperature 3700 to 4300 K) at 82 to 95 K/ps, with its pressure corrected to DFT's, to 45% of their starting temperature, and then to 300 K in a few ps. VASP, in r²SCAN+rVV10 without spin, then relaxed each glass's atoms and volume at 0 K. Springs kept the hot anions from pairing. So fast a quench leaves more disorder than a real glass has, and the composition may really crystallise or unmix.", "cell": "Number 4 of 6. One cell's values scatter about the glass's.", "atoms_in_the_cell": {"Al": 8, "N": 30, "O": 29, "Si": 25, "Zr": 6}, "structure": {"method": "A learned potential's quench, last relaxed in r²SCAN+rVV10 by our DFT code.", "cubic_cell_side_angstrom": 10.567, "positions_angstrom": {"Al": [[4.8, 0.2, 9.74], [2.0, 7.54, 2.91], [4.91, 5.33, 8.95], [2.75, 8.7, 6.69], [6.16, 5.46, 3.37], [6.43, 1.29, 7.18], [9.82, 3.15, 10.37], [7.22, 7.67, 5.62]], "N": [[9.54, 0.41, 5.11], [5.16, 9.94, 3.78], [10.27, 1.68, 2.82], [10.21, 10.47, 1.06], [8.33, 5.49, 7.54], [8.96, 6.89, 5.26], [1.29, 1.97, 5.09], [1.24, 6.39, 1.65], [6.06, 9.44, 9.4], [3.7, 8.24, 2.58], [1.52, 9.78, 5.82], [3.52, 4.09, 8.73], [7.71, 9.1, 4.59], [8.95, 9.16, 9.32], [4.53, 6.17, 10.55], [7.93, 0.11, 2.7], [3.46, 4.16, 5.16], [0.96, 8.29, 10.18], [1.25, 5.68, 9.35], [6.79, 1.41, 4.97], [0.97, 2.89, 9.63], [1.08, 0.0, 9.37], [1.86, 10.36, 3.12], [9.48, 6.39, 0.1], [3.63, 1.3, 4.57], [2.41, 6.91, 6.99], [5.78, 6.94, 4.48], [8.67, 7.67, 2.45], [3.59, 9.59, 0.17], [5.51, 1.82, 8.7]], "O": [[10.31, 7.23, 7.53], [1.72, 4.07, 3.03], [8.5, 2.04, 0.71], [7.25, 5.49, 2.0], [0.38, 7.98, 3.92], [2.59, 6.34, 4.12], [10.05, 5.43, 3.37], [3.25, 2.16, 6.98], [2.01, 1.28, 1.07], [2.74, 4.24, 0.66], [7.18, 3.08, 6.84], [10.31, 4.07, 1.16], [5.37, 0.98, 0.75], [6.33, 8.59, 1.91], [7.79, 0.4, 7.72], [6.41, 4.34, 9.11], [5.28, 6.14, 7.46], [0.38, 5.1, 6.66], [6.67, 4.16, 4.42], [5.33, 3.69, 0.88], [7.14, 7.06, 10.52], [9.07, 3.02, 4.92], [3.96, 8.28, 5.48], [7.52, 8.3, 7.32], [5.21, 0.19, 6.51], [8.58, 3.22, 9.13], [3.14, 9.2, 8.29], [3.26, 1.43, 9.45], [4.32, 5.05, 2.68]], "Si": [[7.67, 4.08, 8.11], [7.97, 0.2, 4.45], [9.57, 5.96, 6.54], [7.45, 3.01, 5.16], [0.63, 6.69, 0.09], [4.22, 4.86, 0.98], [2.88, 2.61, 5.47], [8.15, 6.57, 1.19], [2.29, 9.3, 9.65], [1.14, 6.19, 7.72], [10.38, 9.63, 10.11], [2.95, 4.83, 3.71], [2.05, 0.41, 4.7], [1.7, 1.43, 9.98], [2.09, 4.21, 9.71], [0.87, 0.64, 2.07], [7.61, 8.98, 2.82], [7.48, 9.6, 8.49], [9.65, 6.96, 3.67], [9.06, 0.94, 1.8], [5.14, 0.55, 4.95], [4.71, 8.3, 3.98], [10.25, 1.9, 4.54], [3.95, 2.49, 8.38], [0.56, 4.92, 2.23]], "Zr": [[3.81, 10.39, 2.15], [5.24, 8.09, 0.32], [10.22, 9.1, 5.64], [4.01, 6.15, 6.01], [6.48, 2.47, 10.51], [8.48, 7.11, 9.01]]}}, "density": {"method": "The volume that VASP's r²SCAN+rVV10 gave after the learned potential's quench.", "known_error": "It was 4% from the measured density (root mean square) in 45 oxide glasses and dense films.", "g_per_cm3": 3.31}, "thermal_conductivity": {"method": "Calculated by the harmonic theory of Allen and Feldman, in r²SCAN+rVV10 without spin, by our plane-wave PAW DFT code. That relaxed the cell's atoms again at its volume, to 0.003 eV/Å, and found its force constants by perturbation theory, at 500 eV and Γ. They were interpolated to 4×4×4 wavevectors, with the long-ranged forces of the Born charges. A mode's diffusivity sums its couplings to the others by the heat flux, and we gave that sum's delta function a Gaussian's standard deviation of 1.6 meV, which is four spacings of the lower half of the modes. The modes have Bose–Einstein statistics, and the structure is frozen at every temperature. Anharmonicity, the long free paths of sound waves, any electrons' heat and a film's interfaces are left out.", "known_error": "It usually reads low, and it failed its check on films. For about 55 bulk oxide glasses at room temperature, it gave a median 0.8 of the measured value, and 0.65 to 1.1 for eight in ten. About a quarter of those were measured as diffusivities, which we multiplied by our own heat capacities. For 19 oxide and nitride films the median was 0.8 too, but that range was 0.5 to 1.6, and it predicted the changes between one laboratory's films no better than assuming none. In–Zn and In–Ga–Zn oxides read 0.45 to 0.75, and no oxide of Hf or Zr could be checked. Other temperatures are nearly unchecked, and the cold values can be much lower still, as Si₃N₄'s was at 100 K.", "at_300_k_w_per_m_k": 1.02, "along_x_y_and_z_at_300_k_w_per_m_k": [1.05, 0.938, 1.07], "by_temperature_w_per_m_k": {"100 K": 0.43, "150 K": 0.648, "200 K": 0.81, "250 K": 0.929, "300 K": 1.02, "400 K": 1.14, "500 K": 1.21, "600 K": 1.26}}, "dielectric_response": {"method": "Perturbation theory in r²SCAN+rVV10 by our DFT code, on a shifted 2×2×2 mesh, with the ions' part from the harmonic modes at Γ. One soft mode can dominate that part in a cell.", "known_error": "These weren't themselves checked against measurements. In 356 oxide cells both constants were a median 2% above those of a method in VASP, whose static constant erred by about 25% against measured oxides. That one was 1.6 to 1.8 times too high for five of nine films with much La or Zr, and only 0.4 to 0.6 of the four highest measured constants, those of Nb₂O₅, SrTa₂O₆, LaLuO₃ and a bismuth borate.", "electronic_dielectric_constant": 3.68, "static_dielectric_constant": 8.97, "mean_born_charges_e": {"Al": 2.87, "N": -2.37, "O": -2.03, "Si": 3.22, "Zr": 4.4}}, "run_times": ["r²SCAN+rVV10 relaxation, perturbation theory with a field and Allen–Feldman sums in our DFT code (98 atoms): 443 s on 16 vCPUs (AMD EPYC)."]}